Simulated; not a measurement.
{"film": "amorphous In–Ga–Zn oxide (In:Ga:Zn = 1:2:1)", "defect": "a proton", "series": "Protons in whole cells of amorphous In–Ga–Zn oxides, from film to film", "method": "Plane-wave PAW DFT in our DFT code, at the one k-point (¼, ¼, ¼) and at the film's own fixed lattice. r²SCAN found the structures, with the middle of a smooth cutoff at 330 eV in the searches and then at 540 eV. HSE06, DD-PBE0 and HISS are single points at those structures, at 510 eV. DD-PBE0 has 1/ε∞ = 0.287 of exact exchange, by the film's calculated ε∞, and HISS is a double range-separated hybrid. An even number of electrons was relaxed without spin, and then tested for a lower magnetic state in r²SCAN, but not in the hybrids. \"HSE06, relaxed\" has each structure converged again in HSE06. The search alone was at the k-point (½, ½, ½). A site is named by the metals about its O in the perfect film. The proton was relaxed from three starts on every O, and from more on the lower ones, with no anneal of the film. The hydride was relaxed in holes throughout the cell, and again about the lowest. A minimum or a hop wasn't kept if its atoms that move over 0.5 Å are 20 or more, and form a chain across the cell, and so join their own images. A glass can relax for good when it's disturbed. So at low or limiting minima the defect was undone and the film relaxed, and any gain of over 0.05 eV was added back there, and at each minimum that is nearer to that film than to the first. That test can miss a gain, so a low site may still owe some of its depth to one. It can also find a gain that a form hadn't taken, which puts that form too high. At −1, H was also searched throughout the cell as a hydroxyl beside two electrons that metals trap, mostly by drawing two metals together as the O between them made way. That search was at (¼, ¼, ¼), and passed over any form whose undoing left the glass itself lower. Each such form has its own correction for images. It had no hops, so how fast it arises is unknown. Hops between those minima were then tried in rounds, the likeliest to carry the flow first, by nudged elastic bands or from guessed saddles, and each saddle was converged and relaxed down both sides. It gets the lesser of their gains, and lies no lower than either. A converged elastic band also joins its own ends, at its top, and a low one that failed to was run longer, with twice the images. A band can step over a narrow saddle or a gain, or pass through a minimum or a hop that spans the cell, and so may join its ends too low. The search paired only minima whose O lie within 3.5 Å in the perfect film, and tried at most two hops between two O. But the film can shift two O together, so a last stage also allowed pairs whose O lie further apart, and any hop that was guessed to be low. It tried those that were likely to lower the way across, in up to six rounds. The long-range barrier is the top of the lowest way that was found from a site to its own periodic image, over the cell's lowest site, without the zero-point energy. The diffusivity D is that of one defect in equilibrium on the whole periodic network, as the mean of three axes. The search aims at the lowest way in any direction, so D is often that of one channel, which repeats from cell to cell. Rates are from harmonic transition-state theory with quantum modes and no thermal expansion, times Skodje and Truhlar's tunnelling factor for a parabolic barrier. A prefactor is one saddle's rate divided by exp(−barrier/kT), so it includes the zero-point energy, which the barrier leaves out. Every method's rate has r²SCAN's prefactor, in which any other mode within 15 cm⁻¹ of zero counts as 15. The modes are the whole cell's, at the search's settings. A site's share of the time includes its vibrations' free energy, and a rate from the lowest site counts only for that site's share. Only the sites and saddles that matter most were converged at 540 eV, and have their own hybrids and modes. The rest keep the search's energies, moved as those moved on average, though a hybrid can reorder them by a few tenths of an eV. A linear fit of ours, of the hybrids' energies to interatomic distances, then picked any further minima of charge +1 that a hybrid might put under the lowest, and up to three of those were converged too. One was passed over if it lay in another relaxed film, or if its own or a neighbour's undoing showed a gain in r²SCAN, or by that fit one of over half its depth in a hybrid. No value is the fit's. It also picked saddles to converge, where their assumed heights made a hybrid's way across seem too low or too high. A step's free energy is never taken as lower than that of either end. Where unconverged minima more than halved D in that way, the weightiest were converged too. A missed hop would make D too low, and a missed deeper site too high. A real film also has rarer and deeper sites than one cell, and other defects that trap, so fewer defects should move more slowly there. A formation energy has the Fermi level at the same method's conduction edge, with the atoms at rest, counts O from ½O₂ and H from ½H₂, and has Kumagai and Oba's correction for a charge's images, as the mean over the cell's converged structures at that charge. The level is the Fermi level at which the lowest forms that were found at the two charges tie, wherever they lie in the cell. It's counted from that edge, so one in the gap is negative. D at the edge is for the Fermi level at the conduction edge, if the proton freely becomes the cell's lowest hydride or, where that was searched, its lowest hydroxyl beside two trapped electrons, which are assumed not to move. It counts H's own three modes in each. A hydride can in fact hop, which may raise it by several decades where the (+1/−1) level is in the gap, while a lower form at −1 would lower it. In, Ga and Zn count as bonded to O within 2.65, 2.35 and 2.5 Å, and to H within 2.45, 2.2 and 2.25. A bond to O is broken or made if it passes that by 0.15 Å on both sides.", "film's_making": "The film is modelled by 8 cubic, periodic and stoichiometric cells of 171 atoms, with no surface and no hydrogen of their own. A learned potential cooled each from a melt, at 10 K/ps from 1,900 to 700 K, at no pressure. r²SCAN relaxed the cells to zero pressure, though a cube keeps a shear stress of about 1 GPa, and aged them: it put a vacancy (neutral, and +2) or a proton at each O, or a hydride beside each metal atom, relaxed, undid that and relaxed again, and kept any form that was over 0.04 eV lower with no O–O or metal–metal bond. A wider search can still find lower ones. A sputtered or ALD film isn't made so, and its structure may differ.", "known_errors": "In six cells of different compositions, r²SCAN's search went on with more starts at every O and about 70% more hops, but within its limits on which minima it pairs. That moved the barrier by at most 0.04 eV (3%), and D at 300 °C by at most 0.4 of a decade. An anneal by a learned potential, of 32 ps at up to 900 K, then led to a deeper site in two, by 0.12 and 0.18 eV (9 and 15% of the barrier, and about a decade in D), or in all six, by up to 0.5, if changes that span the cell count. In 14 cells the lowest site and the two weightiest saddles were converged again in a cell eight times as large, in r²SCAN at the lower cutoff and with no new search. The heights of 27 saddles moved by 0.12 eV (root mean square; 9% of the mean barrier), and by up to 0.3, while 1 didn't converge. None of those cells was of lowered density. Some of a site's depth in a hybrid may be a gain of the film's that r²SCAN lacks. The remaining tests were of single hops in such films. At the full cutoff and with opposite finite differences, 12 hops' r²SCAN prefactors moved by 0.08 of a decade (root mean square; 20%), but the harmonic approximation itself wasn't tested. At the same structures, 31 r²SCAN barriers differed in VASP by 0.05 eV (root mean square; 6%). Against the RPA at the same structures, 36 barriers of defects with H were on average 12% lower in r²SCAN, and 7 to 8% in HSE06 and DD-PBE0, while HISS's scattered by 12%. For 24 of bare vacancies, the root mean square difference was 5% in HSE06 and DD-PBE0, 10% in r²SCAN and 14% in HISS.", "lab_check": "For H⁺ in crystalline In₂O₃, HSE06's diffusivity at 450 °C was 6 times the measured one, within our bar of 30 times, but its activation energy was 44% (0.21 eV) too high, which misses our bar of 25%. In amorphous InGaZnO₄, HSE06's diffusivity (a geometric mean of eight cells) was off from four measured ones by a factor of 12 (from the logarithms' root mean square), within the bar of 30, being about 12 times too low at 100 °C and 19 times too high at 400. Its activation energy was 54% (0.44 eV) over the slope through those four, which misses the bar of 25%, and the other methods' were 46 to 68% over. The search was widened after the first comparison, in which HSE06 had a factor of 14 and 61%. The four are from one study, by way of a later paper's figure, of films rich in H whose ratio we took to be 1:1:1, and don't lie on one line: deuterium's slope up to 200 °C is 0.89 eV, and H's from 300 °C is 1.29. In crystalline ZnO, where we set no bar as measured slopes disagree, HSE06's diffusivity at 300 °C was about 85 times two measured ones, which traps may lower. Models of films' anneals and transistors' drift that were built on like calculations have missed their tests against measurements.", "cell": {"name": "cell 1", "atoms": "In18 Ga36 Zn18 O99", "side_Å": 12.86, "film's_density_g/cm³": 5.66, "defects_per_cm³": "5e+20"}, "search": "444 relaxations and 472 tried hops (22 of them in the last stage) gave 382 minima and 370 saddles that were kept. Of those, 4 sites and 21 tops were converged at 540 eV and kept, which in r²SCAN at 300 °C have 99% of the defect's time and 75% of the resistance. The main ones are given.", "lowest_sites": [{"site": "O 149 (InGaZn)", "hydrogen": [{"nearest_O_Å": 0.985, "next_O_Å": 1.65, "between_those_O_Å": 2.62, "nearest_O's_metals": "Zn at 1.90 Å (4 O), Ga at 1.90 Å (5 O)", "Bader_charge_e": 0.63}], "film's_change": {"furthest_move": "In by 1.04 Å", "move_over_0.5_Å": "1 In and 3 O", "bonds_broken": "1 In–O, 1 Ga–O and 1 Zn–O", "bonds_made": "1 In–O, 1 Ga–O and 2 Zn–O"}, "over_the_lowest_eV": {"r²SCAN": 0.0, "HSE06": 0.0, "DD-PBE0": 0.0, "HISS": 0.0, "HSE06, relaxed": 0.0}, "share_of_the_defect's_time_in_r²SCAN": {"100 °C": "85%", "400 °C": "41%"}}, {"site": "O 149 (InGaZn)", "hydrogen": [{"nearest_O_Å": 0.985, "next_O_Å": 1.65, "between_those_O_Å": 2.62, "nearest_O's_metals": "Zn at 1.90 Å (4 O), Ga at 1.90 Å (5 O)", "Bader_charge_e": 0.63}], "film's_change": {"furthest_move": "In by 0.98 Å", "move_over_0.5_Å": "1 In", "bonds_broken": "1 In–O and 1 Zn–O", "bonds_made": "1 In–O"}, "over_the_lowest_eV": {"r²SCAN": 0.13, "HSE06": 0.13, "DD-PBE0": 0.13, "HISS": 0.13, "HSE06, relaxed": 0.13}, "share_of_the_defect's_time_in_r²SCAN": {"100 °C": "6%", "400 °C": "18%"}}, {"site": "O 149 (InGaZn)", "hydrogen": [{"nearest_O_Å": 0.984, "next_O_Å": 1.66, "between_those_O_Å": 2.63, "nearest_O's_metals": "Zn at 1.90 Å (4 O), Ga at 1.90 Å (5 O)", "Bader_charge_e": 0.63}], "film's_change": {"furthest_move": "In by 1.00 Å", "move_over_0.5_Å": "1 In and 1 O", "bonds_broken": "1 In–O and 1 Zn–O", "bonds_made": "1 In–O"}, "over_the_lowest_eV": {"r²SCAN": 0.15, "HSE06": 0.15, "DD-PBE0": 0.16, "HISS": 0.18, "HSE06, relaxed": 0.13}, "share_of_the_defect's_time_in_r²SCAN": {"100 °C": "9%", "400 °C": "38%"}, "notes": ["Converging it again in HSE06 moved an atom by 0.4 Å, to the same structure as another site, so the two count once in relaxed HSE06."]}], "lowest_way_across_in_r²SCAN": {"steps": 16, "sites": "O 107 (GaZn3), O 95 (InGa2Zn), O 108 (In2GaZn), O 102 (In3), O 127 (In2Ga), O 87 (InGaZn), O 77 (In2Ga), O 107 (GaZn3)"}, "limiting_steps": [{"step": "the proton moves to another O", "top": "a saddle", "sites": ["GaZn3", "Ga2Zn"], "H_moves_Å": 2.35, "film's_change": {"furthest_move": "O by 0.49 Å"}, "hydrogen": [{"nearest_O_Å": 1.23, "next_O_Å": 1.28, "between_those_O_Å": 2.4, "nearest_O's_metals": "Ga at 1.89 Å (4 O), Zn at 2.00 Å (5 O), Ga at 2.15 Å (5 O)", "Bader_charge_e": 0.59}], "atoms_within_3.5_Å_of_the_moving_H_xyz": "H 0.00 0.00 0.00; O -0.61 0.53 0.92; O 0.91 -0.84 -0.34; Ga 1.23 -0.42 1.49; Ga -1.76 -0.89 1.41; O -0.18 -1.73 1.99; O -0.42 2.38 -1.23; O 2.03 1.45 -1.36; Zn -1.29 2.40 1.09; Ga 0.55 1.31 -2.58; Zn 0.45 -2.69 -1.14; O 2.36 1.03 1.59; O -0.86 0.21 -2.96; Zn 2.73 -0.89 -1.25; O -3.07 -0.72 0.09; In -2.45 -0.78 -1.97; Ga 1.22 2.97 -0.41", "imaginary_wavenumber_cm⁻¹": 1301, "over_the_lowest_site_eV": {"r²SCAN": 1.51, "HSE06": 1.53, "DD-PBE0": 1.57, "HISS": 1.72, "HSE06, relaxed": 1.53}, "prefactor_from_r²SCAN's_lowest_site_THz": {"100 °C": 6700.0, "200 °C": 1700.0, "300 °C": 840.0, "400 °C": 540.0}, "share_of_the_network's_resistance_in_r²SCAN": {"100 °C": "27%", "400 °C": "11%"}}, {"step": "the proton turns on its O", "top": "a saddle", "sites": ["InGaZn2"], "H_moves_Å": 2.33, "film's_change": {"furthest_move": "O by 0.83 Å", "move_over_0.5_Å": "1 O", "bonds_broken": "1 Zn–O"}, "hydrogen": [{"nearest_O_Å": 0.972, "next_O_Å": 2.25, "between_those_O_Å": 2.66, "nearest_O's_metals": "Ga at 1.93 Å (4 O), In at 2.13 Å (5 O)", "Bader_charge_e": 0.55}], "atoms_within_3.5_Å_of_the_moving_H_xyz": "H 0.00 0.00 0.00; O 0.93 0.24 -0.14; Zn -1.55 0.61 -1.26; O -0.54 -1.20 -1.82; Ga 1.24 -0.83 -1.72; In 1.32 0.31 1.96; O -2.48 0.08 0.33; O -0.64 2.27 -1.46; O -0.58 1.33 2.46; O -0.81 -2.87 0.54; O 2.44 -1.42 1.75; Zn 1.14 2.88 -1.46; In -2.61 -2.01 1.07; Zn -2.56 1.07 2.10", "imaginary_wavenumber_cm⁻¹": 166, "over_the_lowest_site_eV": {"r²SCAN": 1.28, "HSE06": 1.28, "DD-PBE0": 1.28, "HISS": 1.28, "HSE06, relaxed": 1.29}, "prefactor_from_r²SCAN's_lowest_site_THz": {"100 °C": 3.6, "200 °C": 4.2, "300 °C": 4.5, "400 °C": 4.8}, "share_of_the_network's_resistance_in_r²SCAN": {"100 °C": "22%", "400 °C": "8%"}}, {"step": "the proton moves to another O", "top": "a saddle", "sites": ["Ga2Zn", "Ga3"], "H_moves_Å": 3.32, "film's_change": {"furthest_move": "Zn by 1.01 Å", "move_over_0.5_Å": "2 Zn and 2 O", "bonds_broken": "1 Ga–O and 2 Zn–O", "bonds_made": "1 Ga–O and 3 Zn–O"}, "hydrogen": [{"nearest_O_Å": 1.122, "next_O_Å": 1.35, "between_those_O_Å": 2.34, "nearest_O's_metals": "Ga at 1.88 Å (4 O), Ga at 2.01 Å (5 O), Ga at 2.32 Å (5 O)", "Bader_charge_e": 0.61}], "atoms_within_3.5_Å_of_the_moving_H_xyz": "H 0.00 0.00 0.00; O 0.60 0.71 -0.64; O -0.16 -1.31 0.28; Ga 1.42 -1.12 -0.86; Ga -1.48 0.38 -1.60; O -2.07 0.88 0.12; Zn -1.38 0.41 1.97; Zn 1.89 1.05 1.61; O -0.60 -1.10 -2.49; O 0.45 0.50 2.71; O 2.57 -0.97 0.62; Ga 0.66 2.23 -1.74; Ga -1.37 -2.75 0.15; O -0.90 1.80 -2.70", "imaginary_wavenumber_cm⁻¹": 883, "over_the_lowest_site_eV": {"r²SCAN": 1.6, "HSE06": 1.64, "DD-PBE0": 1.68, "HISS": 1.81, "HSE06, relaxed": 1.64}, "prefactor_from_r²SCAN's_lowest_site_THz": {"100 °C": 14000.0, "200 °C": 5400.0, "300 °C": 3100.0, "400 °C": 2200.0}, "share_of_the_network's_resistance_in_r²SCAN": {"100 °C": "4%", "400 °C": "18%"}}, {"step": "the proton turns on its O", "top": "a saddle", "sites": ["GaZn3"], "H_moves_Å": 2.83, "film's_change": {"furthest_move": "O by 1.33 Å", "move_over_0.5_Å": "2 O and 1 Zn", "bonds_broken": "1 Ga–O and 2 Zn–O", "bonds_made": "1 Ga–O and 2 Zn–O"}, "hydrogen": [{"nearest_O_Å": 0.977, "next_O_Å": 2.02, "between_those_O_Å": 2.8, "nearest_O's_metals": "Zn at 1.94 Å (5 O), Ga at 1.94 Å (5 O), Zn at 2.42 Å (5 O)", "Bader_charge_e": 0.57}], "atoms_within_3.5_Å_of_the_moving_H_xyz": "H 0.00 0.00 0.00; O -0.91 0.09 -0.35; O 1.71 1.06 -0.20; Zn 0.01 0.64 -1.97; O -0.10 -0.13 2.12; Ga -1.52 1.10 1.18; Zn -0.31 -1.92 1.28; O -0.25 2.44 1.29; In 1.99 0.69 1.85; Zn -2.09 -1.64 -1.57; O -0.89 -0.88 -2.88; Ga 1.22 2.93 0.13; O -1.75 -2.66 0.09; O -2.83 -0.37 1.47; O 1.16 -2.94 0.81; O -0.62 2.71 -1.73; O 1.62 1.03 -2.88", "imaginary_wavenumber_cm⁻¹": 112, "over_the_lowest_site_eV": {"r²SCAN": 1.35, "HSE06": 1.34, "DD-PBE0": 1.34, "HISS": 1.41, "HSE06, relaxed": 1.33}, "prefactor_from_r²SCAN's_lowest_site_THz": {"100 °C": 4.5, "200 °C": 4.9, "300 °C": 5.2, "400 °C": 5.4}, "share_of_the_network's_resistance_in_r²SCAN": {"100 °C": "3%", "400 °C": "2%"}, "sets_the_barrier_in": ["r²SCAN", "HSE06", "HSE06, relaxed"]}, {"step": "the proton moves to another O", "top": "a saddle", "sites": ["In3", "InGaZn2"], "H_moves_Å": 1.14, "film's_change": {"furthest_move": "O by 0.59 Å", "move_over_0.5_Å": "1 O"}, "hydrogen": [{"nearest_O_Å": 1.24, "next_O_Å": 1.27, "between_those_O_Å": 2.51, "nearest_O's_metals": "Ga at 1.92 Å (4 O), In at 2.09 Å (5 O), Zn at 2.18 Å (5 O)", "Bader_charge_e": 0.61}], "atoms_within_3.5_Å_of_the_moving_H_xyz": "H 0.00 0.00 0.00; O 0.55 1.08 -0.27; O -0.64 -1.06 0.26; O -0.50 0.05 -2.23; Ga 1.25 0.52 -1.97; Zn -1.18 1.94 -1.28; In 1.21 1.77 1.58; In -2.59 -0.46 0.84; In -1.01 -2.07 -1.70; O 1.77 -2.35 0.20; O -2.50 1.58 0.09; O 2.55 0.14 1.51; In 0.33 -2.53 1.68; O 2.84 -0.32 -1.75; O 0.67 0.47 3.30", "imaginary_wavenumber_cm⁻¹": 1087, "over_the_lowest_site_eV": {"r²SCAN": 1.36, "HSE06": 1.4, "DD-PBE0": 1.42, "HISS": 1.48, "HSE06, relaxed": 1.4}, "prefactor_from_r²SCAN's_lowest_site_THz": {"100 °C": 550.0, "200 °C": 210.0, "300 °C": 120.0, "400 °C": 85.0}, "share_of_the_network's_resistance_in_r²SCAN": {"100 °C": "2%", "400 °C": "2%"}, "sets_the_barrier_in": ["HISS"]}, {"step": "the proton moves to another O", "top": "a saddle", "sites": ["GaZn2", "Ga2Zn"], "H_moves_Å": 1.24, "film's_change": {"furthest_move": "Zn by 0.61 Å", "move_over_0.5_Å": "1 Zn", "bonds_broken": "1 Zn–O", "bonds_made": "1 Ga–O and 1 Zn–O"}, "hydrogen": [{"nearest_O_Å": 1.232, "next_O_Å": 1.29, "between_those_O_Å": 2.51, "nearest_O's_metals": "Ga at 1.93 Å (4 O), Ga at 1.97 Å (4 O), Zn at 2.23 Å (4 O)", "Bader_charge_e": 0.62}], "atoms_within_3.5_Å_of_the_moving_H_xyz": "H 0.00 0.00 0.00; O -0.52 1.11 0.09; O 0.59 -1.14 0.13; Ga -2.18 0.55 0.91; Zn 2.46 -0.46 -0.16; Zn 1.13 2.18 1.14; O -2.49 -1.19 0.50; Zn -0.02 -2.43 1.50; Ga 0.91 -2.49 -1.23; Ga -0.86 2.55 -1.21; O 2.55 1.52 -0.06; O 1.32 0.87 2.60; O 1.43 0.39 -2.68; O -0.62 -2.10 -2.14; O -2.35 -0.20 -1.99; Zn -0.58 0.06 -3.03; Ga -2.29 -1.89 -1.22; O -1.78 0.54 2.69", "imaginary_wavenumber_cm⁻¹": 1170, "over_the_lowest_site_eV": {"r²SCAN": 1.25, "HSE06": 1.33, "DD-PBE0": 1.37, "HISS": 1.54, "HSE06, relaxed": 1.33}, "prefactor_from_r²SCAN's_lowest_site_THz": {"100 °C": 37000.0, "200 °C": 11000.0, "300 °C": 5600.0, "400 °C": 3600.0}, "share_of_the_network's_resistance_in_r²SCAN": {"100 °C": "0%", "400 °C": "0%"}, "sets_the_barrier_in": ["DD-PBE0"]}], "long-range_barrier_eV": {"r²SCAN": 1.35, "HSE06": 1.33, "DD-PBE0": 1.37, "HISS": 1.48, "HSE06, relaxed": 1.33}, "its_range_across_methods": {"eV": 0.14, "percent_of_their_mean": 10}, "that_barrier_plus_the_lowest_site's_formation_energy_eV": {"r²SCAN": 0.31, "HSE06": 0.5, "DD-PBE0": 0.97, "HISS": 0.92, "HSE06, relaxed": 0.54}, "level_(+1/−1)_between_the_lowest_forms,_with_H⁻_alone_at_−1,_from_the_conduction_edge_eV": {"r²SCAN": 0.81, "HSE06": 0.63, "DD-PBE0": 0.19, "HISS": 0.3, "HSE06, relaxed": 0.6}, "that_level_with_the_lower_of_H⁻_and_a_hydroxyl_beside_two_trapped_electrons_eV": {"r²SCAN": 0.77, "HSE06": 0.55, "DD-PBE0": 0.13, "HISS": 0.3, "HSE06, relaxed": 0.51}, "methods_agree_on_that_one's_sign": true, "diffusivity": {"100 °C": {"log10_of_D_in_cm²/s": {"r²SCAN": -18.5, "HSE06": -18.6, "DD-PBE0": -18.8, "HISS": -19.5, "HSE06, relaxed": -18.6}, "range_in_decades": 1.0, "log10_of_D_at_the_edge": "the same", "proton's_over_deuteron's_in_r²SCAN": 2.2}, "200 °C": {"log10_of_D_in_cm²/s": {"r²SCAN": -14.8, "HSE06": -14.9, "DD-PBE0": -15.1, "HISS": -15.7, "HSE06, relaxed": -14.8}, "range_in_decades": 0.9, "log10_of_D_at_the_edge": "the same", "proton's_over_deuteron's_in_r²SCAN": 1.8}, "300 °C": {"log10_of_D_in_cm²/s": {"r²SCAN": -12.4, "HSE06": -12.5, "DD-PBE0": -12.7, "HISS": -13.2, "HSE06, relaxed": -12.4}, "range_in_decades": 0.8, "log10_of_D_at_the_edge": "the same", "proton's_over_deuteron's_in_r²SCAN": 1.7}, "400 °C": {"log10_of_D_in_cm²/s": {"r²SCAN": -10.7, "HSE06": -10.8, "DD-PBE0": -11.0, "HISS": -11.5, "HSE06, relaxed": -10.7}, "range_in_decades": 0.8, "log10_of_D_at_the_edge": "the same", "proton's_over_deuteron's_in_r²SCAN": 1.6}}, "Arrhenius_fit_of_D": {"activation_energy_eV": {"r²SCAN": 1.28, "HSE06": 1.29, "DD-PBE0": 1.29, "HISS": 1.32, "HSE06, relaxed": 1.32}, "log10_of_D0_in_cm²/s": {"r²SCAN": -1.1, "HSE06": -1.2, "DD-PBE0": -1.3, "HISS": -1.6, "HSE06, relaxed": -0.8}}, "notes": ["The defect was undone at 80 minima of charge +1, and the film gained under 0.05 eV at each.", "At 1 of these sites and saddles the modes failed, or didn't suit a minimum or a saddle, so the others' stand in."], "run_times": ["rough r²SCAN relaxations of a search, in our DFT code, 18 runs (171 atoms): 28 to 114 s each on 8 vCPUs (AMD EPYC, Intel Xeon).", "rough r²SCAN searches for saddles, from guesses or nudged elastic bands, with their descents, in our DFT code, 150 runs (172 atoms): 24 to 186 s each on one H200.", "rough r²SCAN relaxations of a search, in our DFT code, 68 runs (171 atoms): 7 to 20 s each on one H200.", "rough r²SCAN nudged elastic bands with twice the images, and their saddles and descents, in our DFT code (172 atoms): 33 s on one H200.", "rough r²SCAN searches for saddles, from guesses or nudged elastic bands, with their descents, in our DFT code, 22 runs (172 atoms): 116 to 959 s each on 8 vCPUs (AMD EPYC, Intel Xeon).", "r²SCAN relaxation and single point, in our DFT code, 4 runs (172 atoms): 14 to 18 s each on one H200.", "single points in HSE06, DD-PBE0, HISS, with the search for lower states, in our DFT code, 13 runs (172 atoms): 38 to 71 s each on one H200.", "HSE06 relaxation and single point, in our DFT code, 4 runs (172 atoms): 22 to 32 s each on one H200.", "the whole cell's rough r²SCAN force constants, by finite differences, in our DFT code, 13 runs (172 atoms): 128 to 202 s each on one H200.", "r²SCAN saddle search and single point, in our DFT code, 9 runs (172 atoms): 14 to 18 s each on one H200.", "HSE06 saddle search and single point, in our DFT code, 9 runs (172 atoms): 29 to 41 s each on one H200.", "the molecule H₂ in each method, in our DFT code (2 atoms): 43 s on one H200.", "r²SCAN saddle search and single point, in our DFT code, 12 runs (172 atoms): 200 to 613 s each on 8 vCPUs (AMD EPYC, Intel Xeon).", "single points in HSE06, DD-PBE0, HISS, with the search for lower states, in our DFT code, 12 runs (172 atoms): 39 to 86 s each on one H100.", "HSE06 saddle search and single point, in our DFT code, 12 runs (172 atoms): 29 to 36 s each on one H100.", "the whole cell's rough r²SCAN force constants, by finite differences, in our DFT code, 12 runs (172 atoms): 145 to 182 s each on one H100."]}